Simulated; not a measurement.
{"formula": "C8H6O4", "space_group": "P-1", "property": "Bader charges", "method": {"name": "r²SCAN+rVV10, with Bader's analysis of the density", "program": "our DFT code", "known_error": "In our tests on over 100 crystals, our DFT code's and VASP's mean charges of an element differed by 0.01 e in the median, and by about 0.3 e at most, in perchlorates, where our DFT code's match a calculation with all the electrons."}, "notes": ["Sites are numbered by element in the order of the structure's list, and are given only where an element's atoms differ by 0.05 e or more.", "A Bader charge is not an oxidation state: in a salt it's usually smaller, and in an alloy it also counts how the atoms share the space.", "Our own script averages the atoms' charges, and gives any maximum of the density on a bond between two like atoms of a non-metal or metalloid to those atoms.", "The remaining notes are on the crystal's structure and ground state.", "In a crystal of molecules, the gap in r²SCAN+rVV10 was typically 35 to 45% narrower than by G₀W₀ in our tests."], "caution": "The crystal's structure or ground state is in some doubt; see the notes after the results.", "structure": {"cell": {"a": 6.627, "b": 7.06, "c": 7.977, "alpha": 91.37, "beta": 104.56, "gamma": 113.79}, "sites": [["C", "2i", 0.0639, 0.2785, 0.0817], ["C", "2i", 0.1738, 0.3831, 0.3697], ["C", "2i", 0.1811, 0.1907, 0.3441], ["C", "2i", 0.2427, 0.4936, 0.534], ["C", "2i", 0.2573, 0.0992, 0.4802], ["C", "2i", 0.3212, 0.4037, 0.6745], ["C", "2i", 0.3287, 0.2103, 0.6495], ["C", "2i", 0.4098, 0.1238, 0.8033], ["H", "2i", 0.1096, 0.783, 1.0071], ["H", "2i", 0.1954, 0.3468, 0.014], ["H", "2i", 0.2391, 0.6438, 0.554], ["H", "2i", 0.261, 0.9489, 0.4592], ["H", "2i", 0.3795, 0.4854, 0.8062], ["H", "2i", 0.4522, 0.8827, 0.8828], ["O", "2i", 0.0896, 0.436, 0.2141], ["O", "2i", 0.0986, 0.1147, 0.1703], ["O", "2i", 0.3987, 0.9355, 0.7701], ["O", "2i", 0.4835, 0.2196, 0.954]], "relaxed_in": "r²SCAN+rVV10", "starting_structure": "a measured one from the Crystallography Open Database"}, "values": {"mean_charges_e": {"C": 0.45, "H": 0.19, "O": -1.18}, "charges_of_unlike_sites_e": {"C1": 0.93, "C2": 0.5, "C3": 0.49, "C4": 0.04, "C5": 0.05, "C6": -0.02, "C7": 0.01, "C8": 1.61, "H1": 0.09, "H2": 0.1, "H3": 0.1, "H4": 0.09, "H5": 0.09, "H6": 0.66, "O1": -1.12, "O2": -1.12, "O3": -1.24, "O4": -1.26}, "mean_basin_volumes_Å3": {"C": 8.6, "H": 5.2, "O": 15.3}}, "ground_state": {"method": "r²SCAN+rVV10", "program": "our DFT code", "energy_above_hull_meV_per_atom": 240, "magnetic_order": "none"}, "notes_on_the_results": {"notes": ["The remaining notes are on the crystal's structure and ground state.", "Its volume ends 8% smaller and its cell's a ends 6% shorter than in the measured structure from which it began. The calculation leaves out thermal and zero-point expansion."]}, "run_times": {"this_property": ["Our DFT code, r²SCAN+rVV10 single point with Bader charges (36 atoms, 120 k-points): 29 s on 16 vCPUs (Intel Xeon)."]}}